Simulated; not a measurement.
{"formula": "BaAgZn", "space_group": "P6_3/mmc", "property": "orbital make-up of the electronic states", "method": {"name": "r²SCAN, with Löwdin's projections of the states", "program": "our DFT code", "known_error": "In our tests on 61 crystals, our DFT code and VASP agreed within 0.05 eV on a centre and 1 point on a share nine times in ten, but another choice of orbitals often changes a share by 10 to 60% of itself, and typically moves a centre by 0.1 eV, or by 0.3 for an early metal's d and 0.7 for a metal's p."}, "notes": ["Our DFT code projects the states on free atoms' orbitals, made orthogonal by Löwdin's method, and our own script averages over energy, so counts and shares are approximate.", "A shell's centre is the mean energy of the middle 80% of its filled states, over all its element's atoms, and its marks are the means around their 10% and 90% points. Its count includes its share of the bonds, so a formally empty shell has one too.", "In our tests against measurement (in arXiv:1505.05245 and arXiv:2007.11150), r²SCAN put the d states of Zn and Cd 1.6 to 3.2 eV too high.", "Energies are from the Fermi level, and states are counted down to −12 eV, or −17 for Ba 5p and Zn 3d. A shell may have gaps between its marks, so its centre is a mean and needn't be a level. Weight in a distant band can pull a mark far out, and the centre too.", "Densities of states are of both spins, and are converged to about 5%, except beside narrow peaks and in dips. Those at the Fermi level are averaged over about 0.1 eV, so beside a steep edge they take in its tail.", "The empty d shell of Ba is projected on for the shares, and not for the counts.", "The d shell of Ba is wide enough to take in part of the neighbours' states, so its weight at the Fermi level can be too high.", "These states are calculated without spin–orbit coupling, which would split Ba 5p."], "caution": "Some of these results are doubtful; see the notes after them.", "structure": {"cell": {"a": 4.708, "c": 9.036}, "sites": [["Ba", "2a", 0, 0, 0], ["Ag", "2c", "1/3", "2/3", 0.25], ["Zn", "2d", "1/3", "2/3", 0.75]], "relaxed_in": "r²SCAN", "starting_structure": "a calculated one from the Alexandria database"}, "values": {"filled_shells": {"Ba 5p": {"electrons_per_atom": 6.0, "centre_eV": -14.09, "lower_mark_eV": -14.2, "upper_mark_eV": -14.0}, "Ag 4d": {"electrons_per_atom": 9.9, "centre_eV": -5.05, "lower_mark_eV": -5.6, "upper_mark_eV": -4.7}, "Zn 3d": {"electrons_per_atom": 10.0, "centre_eV": -7.52, "lower_mark_eV": -7.6, "upper_mark_eV": -7.5}}, "states_at_the_fermi_level_per_eV_per_atom": 0.7, "mean_states_per_eV_per_atom_in_ranges_from_the_fermi_level": {"−1.5 to 0 eV": 0.38, "−0.3 to 0 eV": 0.7, "0 to 0.3 eV": 0.62, "0 to 1.5 eV": 0.88}, "shares_at_the_fermi_level_percent": {"Ba 5d": 50, "Ag 4d": 2, "the rest": 48}, "states_at_the_fermi_level_per_eV_per_atom_of_its_element": {"Ba 5d": 1.05, "Ag 4d": 0.035, "Zn 3d": 0.005}}, "ground_state": {"method": "r²SCAN", "program": "our DFT code", "energy_above_hull_meV_per_atom": 19, "magnetic_order": "none"}, "notes_on_the_results": {"notes": ["Within 1.5 eV of the Fermi level the density of states, per eV and atom and averaged over about 0.1 eV, is highest (1.41) at +0.70 eV. It stays above half of that from +0.38 to +1.43 eV. Within 1.5 eV of the Fermi level it is lowest (0.21) at −0.85 eV.", "The rest of the states lies in shells that aren't named, such as most elements' outer s, or in no orbital, as between the atoms. At the Fermi level it is so large that the named shells are a poor description. Most metals' empty p shells aren't projected on, so their neighbours' counts and shares take in part of that weight."]}, "run_times": {"this_property": ["Our DFT code, r²SCAN single point with density of states, 2 runs (6 atoms, 324 k-points, 2,048-point k-mesh for the density of states): 25 to 29 s each on 4 vCPUs (AMD EPYC).", "Of these, the runs added for the analysis of the shells (methods run: r²SCAN) used 1.7 vCPU-minutes.", "Of these, the runs added for the analysis of the Fermi level (methods run: r²SCAN) used 1.9 vCPU-minutes.", "A calculation may also rest on runs that weren't added for it."]}}